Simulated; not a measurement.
{"property": "core-level binding energies and their shifts (XPS)", "surface": "bare cubic TaN(100), distorted", "species": "iPrOH (isopropanol), adsorbed whole. Its O is bonded to 1 Ta of the surface.", "series": ["Core levels after adsorption of water and the alcohols, ROH, on bare cubic TaN(100), distorted, changing the group R", "Core levels after adsorption of iPrOH on the bare (100) faces of cubic nitrides and carbides, changing the compound"], "slab": "The slab was cut from the bulk crystal, with 3 atomic layers. The lowest is held at the bulk's places. The best arrangements from annealing with the learned potential PET-MAD-S were at most 0.01 eV lower in DFT. Here its cell has 48 Ta, 48 N, 3 C, O and 8 H in all, on 1.54 nm², which makes 0.65 of the added species per nm². Real cubic TaN has vacancies. This perfect, thin slab distorts, which lifts one top N in four and lowers the energy by about 0.17 eV for each top Ta. That pattern is this cell's, not a measured one, and an adsorbate can change it. The clean face is metastable, as a rearranged form of a slab of 64 atoms lies about 0.9 eV lower in r²SCAN+rVV10.", "definition": "A binding energy is the energy that takes one electron out of that atom's core shell, with the other electrons relaxed and the nuclei held, as in the main line of an X-ray photoelectron spectrum (XPS). It counts from the Fermi level. For a shift from a gas, the clean face's work function is added. A shift is this line less the other, so that a positive one is a higher binding energy. Its initial-state part is the change in the depth of the shell's Kohn–Sham level without a hole, and its final-state part is the rest, which is negative where the hole is better screened. Satellites, multiplets and vibrations are left out.", "method": "Plane-wave PAW DFT in VASP 6.6.1, in r²SCAN, RPBE and PBEsol, all on that one structure, with a cutoff of 450 eV, real-space projectors, Gaussian smearing of 0.15 eV, a Γ-centred 3×3 mesh, and the Coulomb kernel cut off across the vacuum. The PAW files are Ta_pv, N_GW, C, O and H. Each energy is the difference of two self-consistent total energies, with and without the hole (ΔSCF). The hole is spherical and has no spin, and the rest of the core is frozen. The runs have no spin. The electron goes to the Fermi level. Our own classical correction, for a charge and its mirror image with the calculated dipole, takes out the repulsion of the hole's periodic images. Charges are Bader's, from critic2, and count the hole's own. They're only a rough guide to a shift, since a hole makes its atom's basin swell, and the border between two atoms of one element moves easily. So a species' gain of Bader electrons overstates what the hole draws from the slab, most of all where its atom is bonded to the surface. A bond here is a distance within about 0.4 Å of the sum of two covalent radii.", "scale": "The calculation gives only differences, so each functional is made to match one measured line of each element, which no shift depends on: O 1s at 539.9 eV in H2O gas (as given by Ozaki et al., 2016); C 1s at 290.84 eV in CH4 gas (as given by Wang and Chong, 2025); Ta 4f7/2 at 21.6 eV from the Fermi level in tantalum (as given by the X-Ray Data Booklet); N 1s at 405.52 eV in NH3 gas (as given by Jana and Herbert, 2023).", "known_errors": "Our lab check was on faces of metals, clean and with atoms or small molecules. r²SCAN missed 19 measured shifts of the substrate's own top atoms by 0.07 eV on average, or 20% of their mean size (RPBE by 0.06 eV and PBEsol by 0.06 eV), and by 0.1 at most, and had the right sign in 15 of the 15 of 0.2 eV or more. It missed 34 binding energies by 0.20 eV on average, or 0.05% (RPBE by 0.26 eV and PBEsol by 0.27 eV), and by 0.7 at most. In a change of those from one species or surface to another it missed by 0.29 eV, or 23% of the changes' mean size. That met our own marks. It had no case like this one, with such a species on this sort of substrate, so these values' errors may be larger. The scale of Ta is set in a metallic crystal, and carries over to other materials less well. On such scales r²SCAN's binding energies of gases were off from measurements by -0.1 to +0.1 eV for Sn, -1.2 to -0.3 eV for Ti, -1.1 to -0.3 eV for Cr, +0.3 to +0.4 eV for Fe and +0.2 to +0.9 eV for Co (at most 0.3%), and no other element was tested. A distance between such a line and another element's has that error too, and shifts between like compounds should be surer. On the molecules by which we chose the PAW files, r²SCAN's shifts differed on average from those of all-electron PySCF, whose whole core relaxes, by 0.03 eV for O (2%; 8 molecules; 0.05 eV in the final-state part alone), 0.05 eV for C (1%; 10 molecules; 0.03 eV in the final-state part alone), 0.19 eV for Ta (6%; 3 molecules; 0.07 eV in the final-state part alone) and 0.04 eV for N (1%; 8 molecules; 0.02 eV in the final-state part alone). In tests on Al, Cu or Ru, a line moved by 0.02 eV on average and 0.07 at most with the holes twice as far apart, at the same coverage (6 holes, in PBEsol); by 0.01 eV on average and 0.02 at most with a finer k-mesh (6 holes, in PBEsol); by 0.04 eV on average and 0.14 at most with a cutoff of 600 eV and exact projectors (6 holes, in r²SCAN). At the top of a tall species the holes' distance moved one by 0.11 eV. No thicker slab of a metal was tested. No shift of a surface species from a free molecule was checked against measurements, and such a one also has the error of the face's vacuum level. The lines are for this coverage, and include the field of the species in the other cells. In three PBEsol tests outside metals, a quarter of the coverage moved a line by 0.14 to 0.37 eV, or 14 to 27% of the species' change to the vacuum level. A line also depends on its structure: bonds 0.02 Å shorter moved one molecule's Hf 4f by 0.22 eV.", "substrate": {"about": "Its own lines are of a hole in a supercell of 128 atoms of the bulk crystal, at the slab's calculated lattice. The scales' crystals have lattices of their own, so even a pure metal's line can differ a little from the one that sets its scale.", "doubt": "Ta's levels in the clean slab's middle lie 0.8 eV higher than the bulk's, from the Fermi level in r²SCAN. So the slab is probably too thin, or too distorted, and its lines and shifts may be off by as much.", "binding_energy_eV": {"Ta 4f7/2": {"r²SCAN": 24.02, "RPBE": 23.92, "PBEsol": 23.89}, "N 1s": {"r²SCAN": 398.42, "RPBE": 398.45, "PBEsol": 398.64}}, "clean_face's_work_function_eV": {"r²SCAN": 3.28, "RPBE": 3.18, "PBEsol": 3.49}, "work_function_with_the_species_in_r²SCAN_eV": 2.74}, "lines": [{"line": "O 1s", "atom": "O1", "which_is": "O in iPrOH, bonded to H and C, and to Ta of the surface", "atoms_like_it_with_itself": 1, "bond_lengths_ang": {"H": [0.98], "C": [1.46], "surface Ta": [2.22]}, "height_over_the_clean_face's_outermost_heavy_atom_ang": 1.6, "binding_energy_eV": {"r²SCAN": 534.4, "RPBE": 534.3, "PBEsol": 534.29}, "shifts": [{"from": "free iPrOH's O bonded to H and C", "eV": {"r²SCAN": -0.82, "RPBE": -0.97, "PBEsol": -0.79}, "initial-state_part_in_r²SCAN_eV": 2.0, "final-state_part_in_r²SCAN_eV": -2.82}], "in_r²SCAN": {"bader_charge_without_and_with_the_hole_e": [-1.25, -0.81], "species'_gain_of_bader_electrons_with_the_hole": 0.42, "correction_for_the_hole's_images_already_included_eV": -0.02}}, {"line": "C 1s", "atom": "C2", "which_is": "C in iPrOH, bonded to H, O and 2 C", "atoms_like_it_with_itself": 1, "bond_lengths_ang": {"H": [1.1], "O": [1.46], "C": [1.51, 1.51]}, "height_over_the_clean_face's_outermost_heavy_atom_ang": 2.5, "doubt": "With a hole in every cell the work function is under 2 eV, so the species probably draws too many electrons. In one such test, putting the holes twice as far apart cut those by 30%, and the line by 0.11 eV.", "binding_energy_eV": {"r²SCAN": 287.84, "RPBE": 287.69, "PBEsol": 287.63}, "shifts": [{"from": "free iPrOH's C bonded to H, O and 2 C", "eV": {"r²SCAN": -1.13, "RPBE": -1.29, "PBEsol": -1.19}, "initial-state_part_in_r²SCAN_eV": 1.25, "final-state_part_in_r²SCAN_eV": -2.38}], "in_r²SCAN": {"bader_charge_without_and_with_the_hole_e": [0.45, -0.59], "species'_gain_of_bader_electrons_with_the_hole": 0.47, "correction_for_the_hole's_images_already_included_eV": -0.04}}, {"line": "C 1s", "atom": "C3", "which_is": "C in iPrOH, bonded to 3 H and C", "atoms_like_it_with_itself": 2, "bond_lengths_ang": {"H": [1.09, 1.09, 1.09], "C": [1.51]}, "height_over_the_clean_face's_outermost_heavy_atom_ang": 3.1, "doubt": "With a hole in every cell the work function is under 2 eV, so the species probably draws too many electrons. In one such test, putting the holes twice as far apart cut those by 30%, and the line by 0.11 eV.", "binding_energy_eV": {"r²SCAN": 286.35, "RPBE": 286.23, "PBEsol": 286.11}, "shifts": [{"from": "free iPrOH's C bonded to 3 H and C (the mean of 2 such atoms, at 290.64 eV in r²SCAN, which lie from 290.56 to 290.73)", "eV": {"r²SCAN": -1.01, "RPBE": -1.2, "PBEsol": -1.08}, "initial-state_part_in_r²SCAN_eV": 0.86, "final-state_part_in_r²SCAN_eV": -1.87}], "in_r²SCAN": {"bader_charge_without_and_with_the_hole_e": [0.04, -1.14], "species'_gain_of_bader_electrons_with_the_hole": 0.46, "range_of_the_like_atoms'_initial-state_shifts_from_this_one_eV": [0.0, 0.24], "correction_for_the_hole's_images_already_included_eV": -0.04}}, {"line": "Ta 4f7/2", "atom": "Ta4", "which_is": "surface Ta bonded to 5 N, and to O of the species", "atoms_like_it_with_itself": 1, "bond_lengths_ang": {"N": [2.21, 2.24, 2.24, 2.26, 2.29], "species O": [2.22]}, "height_over_the_clean_face's_outermost_heavy_atom_ang": -0.6, "binding_energy_eV": {"r²SCAN": 23.94, "RPBE": 23.8, "PBEsol": 23.77}, "shifts": [{"from": "the substrate's own line", "eV": {"r²SCAN": -0.08, "RPBE": -0.11, "PBEsol": -0.12}, "initial-state_part_in_r²SCAN_eV": -0.21, "final-state_part_in_r²SCAN_eV": 0.13}], "in_r²SCAN": {"bader_charge_without_and_with_the_hole_e": [1.85, 1.34], "correction_for_the_hole's_images_already_included_eV": 0.0}}], "agreement_of_the_functionals": {"shifts_whose_sign_they_agree_on": 3, "shifts_whose_sign_they_disagree_on": 0, "other_shifts_within_0.1_eV_of_zero_in_one_or_more": 1, "their_mean_span": "0.14 eV, or 19% of the shifts' mean size"}, "clean_face's_top_atoms'_binding_energies_in_r²SCAN_eV": ["Ta bonded to 5 N, 0.7 Å deep: 23.85"], "structure": {"about": "In Å, with z along the outward normal. The atoms with lines are numbered, and the rest of the species and the slab's nearest atoms follow.", "cell_ang": [[12.409, 0.0, 0.0], [0.0, 12.409, 0.0], [0.0, 0.0, 19.0]], "atoms": ["O1 0.00 0.00 0.00", "C2 0.05 -1.17 0.87", "C3 1.41 -1.20 1.54", "Ta4 -0.12 0.03 -2.22", "C -1.11 -1.13 1.83", "H -1.06 -0.25 2.47", "H -2.06 -1.13 1.28", "H -1.10 -2.02 2.47", "H -0.05 -2.04 0.21", "H 2.20 -1.19 0.78", "H 1.54 -0.33 2.19", "H 1.51 -2.11 2.13", "H -0.75 0.58 0.22", "N -1.60 1.55 -1.51", "N 0.00 0.17 -4.42", "N -1.64 -1.59 -1.97", "N 1.56 1.54 -2.15", "N 1.50 -1.59 -2.14", "Ta -0.16 -3.23 -2.28", "Ta -3.00 0.10 -2.24", "Ta -1.43 -1.57 -4.29", "Ta -0.17 2.97 -2.26", "Ta -1.66 1.52 -4.26", "Ta 1.30 -1.56 -4.32", "Ta 1.73 1.52 -4.33", "Ta 3.20 -0.10 -2.28", "N 4.59 -1.57 -1.57", "N -1.57 -4.69 -1.56"]}, "run_times": ["the ground state of a slab in VASP, in PBEsol and then RPBE and then r²SCAN (108 atoms): 2,729 s on 16 vCPUs (AMD EPYC).", "a core hole of a slab in VASP, in PBEsol and then RPBE and then r²SCAN, 4 runs (108 atoms): 1,735 to 2,543 s each on 16 vCPUs (AMD EPYC, Intel Xeon)."]}